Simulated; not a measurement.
{"formula": "Sr2PtZn7", "space_group": "P-4m2", "property": "Bader charges", "method": {"name": "r²SCAN, with Bader's analysis of the density", "program": "our DFT code", "known_error": "In our tests on over 100 crystals, our DFT code's and VASP's mean charges of an element differed by 0.01 e in the median, and by about 0.3 e at most, in perchlorates, where our DFT code's match a calculation with all the electrons."}, "notes": ["Sites are numbered by element in the order of the structure's list, and are given only where an element's atoms differ by 0.05 e or more.", "A Bader charge is not an oxidation state: in a salt it's usually smaller, and in an alloy it also counts how the atoms share the space.", "Our own script averages the atoms' charges, and gives any maximum of the density on a bond between two like atoms of a non-metal or metalloid to those atoms.", "Electrons between the atoms, as in an electride, count as an atom's unless the density has a maximum there.", "The values leave out spin–orbit coupling."], "structure": {"cell": {"a": 4.298, "c": 10.719}, "sites": [["Sr", "2g", 0, 0.5, 0.2467], ["Pt", "1a", 0, 0, 0], ["Zn", "1b", 0.5, 0.5, 0], ["Zn", "1c", 0.5, 0.5, 0.5], ["Zn", "1d", 0, 0, 0.5], ["Zn", "2g", 0, 0.5, 0.6294], ["Zn", "2g", 0, 0.5, 0.8712]], "relaxed_in": "r²SCAN", "starting_structure": "a calculated one from the Alexandria database"}, "values": {"mean_charges_e": {"Sr": 1.39, "Pt": -1.17, "Zn": -0.23}, "charges_of_unlike_sites_e": {"Zn1": -0.01, "Zn2": -0.23, "Zn3": -0.25, "Zn4": -0.44, "Zn5": -0.11}, "mean_basin_volumes_Å3": {"Sr": 18.9, "Pt": 26.4, "Zn": 19.1}}, "ground_state": {"method": "r²SCAN", "program": "our DFT code", "energy_above_hull_meV_per_atom": 58, "magnetic_order": "none"}, "run_times": {"this_property": ["Our DFT code, r²SCAN single point with Bader charges (10 atoms, 432 k-points): 37 s on 4 vCPUs (AMD EPYC)."]}}